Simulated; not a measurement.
{"formula": "Ba2AgZn3", "space_group": "Fmmm", "property": "electric field gradients and quadrupole couplings", "method": {"name": "r²SCAN", "program": "dft", "known_error": "In our tests on 74 crystals, 83 quadrupole couplings of various elements lay typically 10% from the measured ones, and within 25% four times in five, though small ones can be far off."}, "notes": ["The gradients are for atoms at rest. Vzz is the tensor's principal value of largest size. A coupling is the size of eQVzz/h, for the isotope's tabulated quadrupole moment Q (Stone, IAEA, INDC(NDS)-0833, 2021). A site's number counts its element's sites in the structure's order."], "caution": "Some of these results are doubtful; see the notes after them.", "values": {"sites": {"Ba1": {"Vzz_1e21_V_per_m2": -7.1, "asymmetry": 0.0, "isotope": "137Ba", "quadrupole_coupling_size_MHz": 40.5, "highest_NQR_line_MHz": 20.3}, "Ba2": {"Vzz_1e21_V_per_m2": -6.12, "asymmetry": 0.04, "isotope": "137Ba", "quadrupole_coupling_size_MHz": 34.9, "highest_NQR_line_MHz": 17.5}, "Ag": {"Vzz_1e21_V_per_m2": 10.9, "asymmetry": 0.03}, "Zn1": {"Vzz_1e21_V_per_m2": 7.1, "asymmetry": 0.38, "Vzz_axis": "along a", "isotope": "67Zn", "quadrupole_coupling_size_MHz": 20.9, "highest_NQR_line_MHz": 6.11}, "Zn2": {"Vzz_1e21_V_per_m2": 6.75, "asymmetry": 0.44, "Vzz_axis": "along a", "isotope": "67Zn", "quadrupole_coupling_size_MHz": 19.9, "highest_NQR_line_MHz": 5.77}}}, "structure": {"cell": {"a": 9.163, "b": 9.318, "c": 16.096}, "sites": [["Ba", "8f", 0.25, 0.25, 0.25], ["Ba", "8g", 0.242, 0, 0], ["Ag", "8i", 0, 0, 0.1676], ["Zn", "8i", 0, 0, 0.3366], ["Zn", "16m", 0, 0.2443, 0.4177]], "relaxed_in": "r²SCAN", "starting_structure": "a calculated one from the Alexandria database"}, "ground_state": {"method": "r²SCAN", "program": "dft", "energy_above_hull_meV_per_atom": 27, "magnetic_order": "none"}, "notes_on_the_results": {"notes": ["At Ba1, Ba2 and Ag, a coarser mesh of k-points may change the gradient by up to a quarter, or by 0.04 × 10²¹ V/m² where it is small."]}, "run_times": {"this_property": ["r²SCAN single point with electric field gradients, 2 runs (12 atoms): 13 s (256 k-points) and 21 s (576 k-points) on 16 vCPUs (AMD EPYC)."]}}